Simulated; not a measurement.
{"step": "NH3* + F* → NH2* + HF*", "face": "NiSi(111)", "about": "Part of a network of reactions for the thermal atomic layer deposition of NiSi on itself. The slab was cut from the crystal at rev-vdW-DF2's lattice (a = 5.156, b = 3.364, c = 5.600 Å), and is 8.2 Å thick, with its lowest 57% of atoms held and Ni and Si outermost. In rev-vdW-DF2 it had the lowest surface energy, by only 1 to 3%, of 39 endings of 9 low-index faces that aren't polar, each in its smallest cell, at chemical potentials midway between those of the film's equilibria with its two neighbouring solids. In rev-vdW-DF2's tests of this slab with Cl, CO and an adatom, a finer k-mesh than the energies' moved an energy of adsorption by up to 0.01 eV (0.8%), a wider cell (where the site was the same) by 0.009 eV (0.7%), and more held layers by 0.03 eV (2.3%), where the percentages are of those energies' mean size.", "method": "Plane-wave PAW DFT in our DFT code. rev-vdW-DF2 made the structures and vibrations, from starts that learned potentials proposed, and r²SCAN+rVV10, optB88-vdW and RPBE are single points on those structures. optB88-vdW is close kin to rev-vdW-DF2, so their agreement shows little, and RPBE has no dispersion, so it binds large fragments too weakly. A star marks what is adsorbed. Each fragment is alone in its cell on a clean face, where a film that grows is crowded and rough. Energies are electronic, with no zero-point energy unless they say so. The slab is Ni42Si48, with its lowest 51 atoms held, in a cell of 1.16 nm² by 25 Å, with a dipole correction. Its k-mesh is 2×2 shifted for structures and 3×3 shifted for energies, which are extrapolated from a Gaussian smearing of 0.2 eV. Each energy had a search for lower electronic states. rev-vdW-DF2's also tested for a magnet, and the other methods have spin only where it found one. Wavenumbers are with the slab held still, so by the reduced mass the stretch of a bond to one of its atoms is too low, by up to about half where that atom is much the lighter. Reactants and products are each at their lowest found, and apart, from runs that aren't among those timed here. Atoms count as bonded within 1.22 times the sum of their covalent radii plus 0.1 Å, and hollows of different stacking aren't told apart.", "search": "The learned potential PET-MAD began 18 scans and 40 guesses with the bonds half made, and refined the lowest, which it also tried at 24 other places. Another learned potential climbed from 32 copies of the lowest tops. DFT tried 2 of the lowest paths, and a lower one may exist. Moves between sites and conformers are taken to be faster than the step. One calculator jumped between all these structures, which is the likely cause of any warning on its trajectory's energy.", "known_errors": ["Against 15 barriers of small molecules on Ru, Rh, Ir and NiAl, derived from measurements (three are those of functionals that match molecular beams, one of them RPBE), the mean absolute error was 0.41 eV (46% of the mean size) in rev-vdW-DF2, 0.50 (55%) in r²SCAN+rVV10, 0.35 (39%) in optB88-vdW and 0.16 (18%) in RPBE. On average rev-vdW-DF2 put the 7 from the gas 0.56 eV (77%) too low, the 5 splittings on the surface 0.29 eV (31%) too low and the 3 recombinations 0.28 eV (22%) too high. In rev-vdW-DF2, 29 differences between them of over 0.2 eV (0.87 on average) were 58% off, and 86% had the right sign. So rev-vdW-DF2 missed our pass mark (0.2 eV and 25%, with differences under 50% off and 85% right in sign). RPBE met it. Trends between faces are barely tested. No measured case had a halogen, a precursor or a large ligand, or was on Mo or a silicide.", "A random 162 steps were searched again on PET-MAD alone, about three times as hard and from another seed. In rev-vdW-DF2 its top was over 0.1 eV lower (about 14% of a typical barrier) in 24, and that much higher in 11. Only 10 of the lower ones were converged saddles that lead to the products, and those were at most 0.5 eV lower.", "As a test of the program alone, VASP made r²SCAN+rVV10 single points on the same structures for 1099 steps of smaller fragments without spin. Its barriers differed from our DFT code's by a mean 0.004 eV (0.6% of their mean size), and by at most 0.03."], "outcome": "The top is a saddle that was converged on DFT's forces, with a negative curvature along its mode. DFT relaxations from its two sides gave the structures before and after it. Those could stop at 0.05 eV/Å, so either may be a shelf and no true minimum.", "top_above_the_reactants_eV": {"rev-vdW-DF2": 1.45, "r²SCAN+rVV10": 1.7, "optB88-vdW": 1.43, "RPBE": 1.45, "range": "0.27 eV, 18% of their mean size (0.27 eV without RPBE)"}, "reaction_energy_eV": {"rev-vdW-DF2": 1.65, "r²SCAN+rVV10": 1.88, "optB88-vdW": 1.63, "RPBE": 1.52, "range": "0.36 eV, 22% of their mean size (0.25 eV without RPBE)", "signs": "agree"}, "rates": {"about": "By transition-state theory, at kT/h over the highest in free energy of the top and the two sides, with no tunnelling, diffusion or count of equivalent paths. Where two fragments meet, a constant is per site, and is to be multiplied by both coverages. The adsorbate's atoms vibrate harmonically on a rigid slab, with imaginary modes and those under 50 cm⁻¹ raised to that, which understates the entropy of what is loosely bound.", "°C": [200, 300, 400], "forward": {"rev-vdW-DF2_zero_point_change_to_the_top_eV": -0.1, "rev-vdW-DF2_prefactor_over_the_top_at_300_°C_per_s": "1.1e+12", "log10_rate_constant_per_s": {"rev-vdW-DF2": [-2.3, 0.2, 2.0], "r²SCAN+rVV10": [-5.0, -2.0, 0.1], "optB88-vdW": [-2.2, 0.3, 2.1], "RPBE": [-2.3, 0.2, 1.9], "range": [2.8, 2.3, 2.0], "range_without_RPBE": [2.8, 2.3, 2.0]}}, "backward": {"rev-vdW-DF2_zero_point_change_to_the_top_eV": 0.05, "rev-vdW-DF2_prefactor_over_the_top_at_300_°C_per_s": "2.6e+10", "log10_rate_constant_per_s": {"rev-vdW-DF2": [12.3, 11.8, 11.5], "r²SCAN+rVV10": [12.0, 11.6, 11.3], "optB88-vdW": [12.2, 11.7, 11.4], "RPBE": [10.8, 10.6, 10.5], "range": [1.5, 1.2, 1.0], "range_without_RPBE": [0.3, 0.2, 0.2]}}}, "in_rev-vdW-DF2": {"apart": {"NH3*": "N to 1 Si", "F*": "F to 1 Si", "HF*": "no bond to the slab", "NH2*": "N to 1 Si"}, "along_the_path": {"before": {"eV_against_the_top_on_the_structures_mesh": -0.88, "parting_N1–H2_Å": 1.03, "forming_H2–F5_Å": 2.3, "bonded": "N to 1 Si; F to 1 Si"}, "top": {"eV_against_the_top_on_the_structures_mesh": 0.0, "parting_N1–H2_Å": 1.46, "forming_H2–F5_Å": 1.06, "bonded": "N to 1 Si"}, "after": {"eV_against_the_top_on_the_structures_mesh": -0.03, "parting_N1–H2_Å": 1.67, "forming_H2–F5_Å": 0.98, "bonded": "N to 1 Si"}}, "at_the_top": {"bonds_to_the_slab_Å": {"N1–Si(s)": [1.81]}, "own_bonds_Å": {"N1–H3": 1.03, "N1–H4": 1.03, "H2–F5": 1.06}, "bader_charge_e": -0.79, "bader_charges_e": {"N1": -1.43, "H2": 0.64, "H3": 0.38, "H4": 0.38, "F5": -0.76}, "work_function_eV": {"clean": 4.92, "with_it": 4.67}, "largest_move_of_a_slab_atom_Å": 0.17, "wavenumbers_cm-1": "106i 85 150 151 335 400 537 763 815 1235 1271 1508 1677 3343 3428", "structure_Å": "N1 0.00 0.00 1.79; H2 1.40 -0.33 2.02; H3 -0.23 0.91 2.20; H4 -0.62 -0.71 2.19; F5 2.43 -0.58 1.94; Si(s) 0.08 0.00 -0.03"}}, "notes": ["In rev-vdW-DF2, r²SCAN+rVV10, optB88-vdW, RPBE the top lies below the reactants or the products, so the barrier is only the rise to the higher of those."], "notes_on_the_results": {"doubts": ["The minimum just after the top lies 0.24 eV below the products apart, so the way back from there is that much higher."]}, "run_times": ["a search for a fragment's poses with the learned potential PET-MAD (94 atoms): 98 s on 16 vCPUs (AMD EPYC).", "a search for a step's saddles with the learned potential PET-MAD (95 atoms): 1,454 s on 16 vCPUs (AMD EPYC).", "rev-vdW-DF2 search for a saddle and its ends in our DFT code, with the learned potential PET-MAD choosing the steps, 2 runs (95 atoms): 249 to 625 s each on 16 vCPUs (AMD EPYC).", "rev-vdW-DF2 relaxation of a slab in our DFT code (90 atoms): 40 s on 16 vCPUs (AMD EPYC).", "rev-vdW-DF2 single point on a slab in our DFT code, with a search for lower electronic states, 3 runs (90 to 95 atoms): 27 to 433 s each on 16 vCPUs (AMD EPYC).", "r²SCAN+rVV10 single point on a slab in our DFT code, with a search for lower electronic states, 2 runs (90 to 95 atoms): 126 to 228 s each on 16 vCPUs (AMD EPYC).", "optB88-vdW single point on a slab in our DFT code, with a search for lower electronic states, 2 runs (90 to 95 atoms): 44 to 70 s each on 16 vCPUs (AMD EPYC).", "RPBE single point on a slab in our DFT code, with a search for lower electronic states, 2 runs (90 to 95 atoms): 29 to 47 s each on 16 vCPUs (AMD EPYC).", "searches for saddles and their ends with a learned potential, and not DFT (95 atoms): 44 s on one shared H100.", "rev-vdW-DF2 force constants of an adsorbate by finite differences in our DFT code (95 atoms): 424 s on 16 vCPUs (AMD EPYC)."]}